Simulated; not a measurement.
{"formula": "Au5Ga2Bi2", "space_group": "P-1", "property": "Bader charges", "method": {"name": "r²SCAN, with Bader's analysis of the density", "program": "our DFT code", "known_error": "In our tests on over 100 crystals, our DFT code's and VASP's mean charges of an element differed by 0.01 e in the median, and by about 0.3 e at most, in perchlorates, where our DFT code's match a calculation with all the electrons."}, "notes": ["Sites are numbered by element in the order of the structure's list, and are given only where an element's atoms differ by 0.05 e or more.", "A Bader charge is not an oxidation state: in a salt it's usually smaller, and in an alloy it also counts how the atoms share the space.", "Our own script averages the atoms' charges, and gives any maximum of the density on a bond between two like atoms of a non-metal or metalloid to those atoms.", "Electrons between the atoms, as in an electride, count as an atom's unless the density has a maximum there.", "The values leave out spin–orbit coupling."], "caution": "The crystal's structure or ground state is in some doubt; see the notes after the results.", "values": {"mean_charges_e": {"Au": -0.51, "Ga": 0.72, "Bi": 0.57}, "charges_of_unlike_sites_e": {"Au1": -0.24, "Au2": -0.52, "Au3": -0.65}, "mean_basin_volumes_Å3": {"Au": 24.1, "Ga": 14.2, "Bi": 30.2}}, "structure": {"cell": {"a": 4.585, "b": 7.149, "c": 7.419, "alpha": 65.93, "beta": 75.51, "gamma": 72.56}, "sites": [["Au", "1a", 0, 0, 0], ["Au", "2i", 0.192, 0.0481, 0.5909], ["Au", "2i", 0.3881, 0.2924, 0.9312], ["Ga", "2i", 0.3661, 0.9595, 0.2601], ["Bi", "2i", 0.1549, 0.4645, 0.245]], "relaxed_in": "r²SCAN", "starting_structure": "a calculated one from the Alexandria database"}, "ground_state": {"method": "r²SCAN", "program": "our DFT code", "energy_above_hull_meV_per_atom": 80, "magnetic_order": "none"}, "notes_on_the_results": {"notes": ["The remaining notes are on the crystal's structure and ground state.", "Started from a learned potential's guess instead, DFT relaxes the crystal into another form, with space group P-1 and 22.47 Å³ per atom, which is 24 meV per atom lower, and which the energy above the hull doesn't count."]}, "run_times": {"this_property": ["Our DFT code, r²SCAN single point with Bader charges (9 atoms, 504 k-points): 27 s on 16 vCPUs (AMD EPYC)."]}}